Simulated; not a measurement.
{"formula": "BiFeO3", "space_group": "C2/m", "property": "orbital make-up of the electronic states", "method": {"name": "r²SCAN+U (U = 2.5 eV on Fe), with Löwdin's projections of the states", "program": "our DFT code", "known_error": "In our tests on eleven compounds of Cr to Ni, VASP's U, which acts on other orbitals than our DFT code's, gave the d states 1 to 9 points more of the valence edge, in one made the lowest empty state another band's, and moved the d states' centre up by up to 0.4 eV and the anion's p down by up to 0.6 in the five where those were compared, while another choice of orbitals often changes a share by 10 to 60% of itself."}, "notes": ["Our DFT code projects the states on free atoms' orbitals, made orthogonal by Löwdin's method, and our own script averages over energy, so counts and shares are approximate.", "A shell's centre is the mean energy of the middle 80% of its filled states, over all its element's atoms, and its marks are the means around their 10% and 90% points. Its count includes its share of the bonds, so a formally empty shell has one too.", "What a shell has below the lowest energy that is counted, as in the 2s bands of N, O and F, is left out, so its count can be short.", "Energies are from the valence-band top, and states are counted down to −12 eV, or −17 for Bi 6s. A shell may have gaps between its marks, so its centre is a mean and needn't be a level. Weight in a distant band can pull a mark far out, and the centre too.", "The U lowers the filled states of the shell that it acts on and raises the empty ones, so these figures depend on its size.", "The shares of the highest filled and the lowest empty state are means over any states that are degenerate with them. Those within 0.3 eV can differ, since a flatter band nearby can outweigh that state.", "The rest of the states lies in shells that aren't named, such as most elements' outer s, or in no orbital, as between the atoms. Most metals' empty p shells aren't projected on, so their neighbours' counts and shares take in part of that weight.", "These states are calculated without spin–orbit coupling, which would split Bi 6p.", "The remaining notes are on the crystal's structure and ground state.", "A real form can lie above another if it is made at high pressure or temperature. DFT can also misrank two forms, as r²SCAN puts rutile above anatase, and hcp Co above bcc.", "In our tests on oxides, the gap in r²SCAN with a U missed measured ones by 0.5 eV on average, and was about as often too wide as too narrow.", "With spin–orbit coupling a gap in r²SCAN+U is usually too narrow, so it needn't be nearer the real one than the gap without.", "r²SCAN+U can choose the wrong magnetic order, or give one to a crystal that really has none."], "caution": "The crystal's structure or ground state is in some doubt; see the notes after the results.", "structure": {"cell": {"a": 17.795, "b": 7.856, "c": 5.581, "beta": 108.44}, "sites": [["Bi", "4i", 0.0836, 0, 0.7753], ["Bi", "4i", 0.2529, 0, 0.5407], ["Bi", "4i", 0.4139, 0, 0.2108], ["Fe", "4e", 0.25, 0.25, 0], ["Fe", "8j", 0.0825, 0.2479, 0.3188], ["O", "4g", 0, 0.2182, 0], ["O", "4h", 0, 0.1828, 0.5], ["O", "4i", 0.1148, 0, 0.4151], ["O", "4i", 0.2298, 0, 0.9189], ["O", "4i", 0.442, 0, 0.6301], ["O", "8j", 0.1534, 0.2896, 0.7032], ["O", "8j", 0.1796, 0.2765, 0.2271]], "relaxed_in": "r²SCAN+U (U = 2.5 eV on Fe)", "starting_structure": "a calculated one from the Alexandria database"}, "values": {"filled_shells": {"Bi 6s": {"electrons_per_atom": 1.8, "centre_eV": -8.43, "lower_mark_eV": -10.0, "upper_mark_eV": -1.1}, "Bi 6p": {"electrons_per_atom": 1.3, "centre_eV": -3.62, "lower_mark_eV": -5.8, "upper_mark_eV": -1.5}, "Fe 3d": {"electrons_per_atom": 5.7, "centre_eV": -5.58, "lower_mark_eV": -6.7, "upper_mark_eV": -1.6}, "O 2p": {"electrons_per_atom": 5.1, "centre_eV": -2.7, "lower_mark_eV": -5.8, "upper_mark_eV": -0.7}}, "shares_within_0.3_eV_of_the_valence_band_top_percent": {"O 2p": 78, "Fe 3d": 10, "Bi 6s": 7, "Bi 6p": 3, "the rest": 2}, "shares_within_0.3_eV_of_the_conduction_band_bottom_percent": {"Fe 3d": 87, "O 2p": 7, "Bi 6p": 4, "the rest": 2}, "shares_of_the_highest_filled_state_percent": {"O 2p": 78, "Fe 3d": 12, "Bi 6s": 5, "Bi 6p": 3, "the rest": 2}, "shares_of_the_lowest_empty_state_percent": {"Fe 3d": 82, "Bi 6p": 10, "O 2p": 5, "the rest": 3}}, "ground_state": {"method": "r²SCAN+U", "program": "our DFT code", "energy_above_hull_meV_per_atom": 15, "magnetic_order": "antiferromagnetic"}, "notes_on_the_results": {"notes": ["The remaining notes are on the crystal's structure and ground state.", "Another structure of this formula, a measured one (COD 2102909) in space group R3c, lies 11 meV per atom below the crystal.", "The ground state's band edges weren't searched for again with spin–orbit coupling, so its gap with that may be too wide."]}, "run_times": {"this_property": ["Our DFT code, r²SCAN+U single point with density of states (30 atoms, 80 k-points, 704-point k-mesh for the density of states, spin-polarised): 3.5 min on 16 vCPUs (AMD EPYC)."]}}